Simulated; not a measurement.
{"material": "HgI₂ on Mo₀.₇₅W₀.₂₅S₂", "family": "stacked monolayers of unlike semiconductors", "design": {"first": "Mo0.75W0.25S2", "second": "HgI2"}, "what": "The band offsets of one monolayer on another. The barrier for an electron is the second sheet's conduction edge less the first's, and for a hole the first's valence edge less the second's. Where a sheet's two faces are of different elements, the one named last faces the other sheet. A polar sheet's free structure may be given either way up. No sheet's stability was tested. Structures are Cartesian, in Å.", "method": "Each free sheet is relaxed in r²SCAN+rVV10 within its structure type, after a rough relaxation in PBEsol. Its band edges against the vacuum are HSE06's, with r²SCAN's shift by spin–orbit coupling. A slightly strained common cell, relaxed in r²SCAN+rVV10, adds the dipole that joining makes. It stands for a twisted or incommensurate stack, on which the spacing and binding depend. The sheets' mixing of states and screening of each other are left out, as are excitons, and an alloy is one ordered cell. All is in VASP, without spin polarisation.", "check_against_measurements": {"summary": "No barrier for electrons was scored against a measurement in this family. Five between dichalcogenides of Mo, W or Pt were missed by 0.07 eV on average (Baranowski 2017, Li 2021, Catanzaro 2023, Zhao 2024, Zhang 2025). The one that was found for another sheet, from MoS₂ into BN, is converted from two measurements for holes that disagree (Xing 2020, Huberich 2026), and the calculation is 1.3 eV under their mean. The barrier for holes failed its check, mostly through doubtful measurements that it missed by up to 2.8 eV, as from WSe₂ into SnS₂ (Zribi 2019). It was 0.4 to 0.5 eV too small into BN from three dichalcogenides (Ulstrup 2019, Sushko 2020, Magorrian 2022), and 0.4 too large from MoSe₂ into PbI₂ (Xiao 2020). From WS₂ into GaS it is 0.97 eV, against 0.58 for stoichiometric GaS and 0.92 for a sulphur-poor film (Lu 2021). The least change below is a guess from those misses. No binding energy was checked.", "properties": {"barrier for electrons": {"bar": "unchecked", "least_change_taken_as_resolved": "0.6 eV"}}, "failed": {"barrier for holes": "an error in a change of 1.12 eV, against a bar of 0.35 and 1.07 for predicting no change, mostly through three doubtful measurements among nine"}}, "caution": "Some of these results are doubtful; see the notes after them.", "first": {"name": "Mo0.75W0.25S2", "formula": "Mo3WS8", "structure_type": "trigonal prisms, with the metals ordered in a 2×2 cell", "edges_against_the_facing_vacuum_eV": {"r2SCAN": {"valence": -6.063, "conduction": -4.268}, "HSE06": {"valence": -6.303, "conduction": -4.122}, "HSE06_with_spin_orbit_shift": {"valence": -6.196, "conduction": -4.132}}, "edges_in_this_cell's_zone": ["K", "K"], "gap_eV": 2.064, "least_direct_gap_eV": 2.064, "vacuum_rise_from_far_to_facing_side_eV": 0.0, "before_relaxing": {"symbols": ["S", "Mo", "S", "S", "Mo", "S", "S", "Mo", "S", "S", "W", "S"], "cell": [[6.3142, 0.0, 0.0], [-3.1571, 5.468258, 0.0], [0.0, 0.0, 17.153204]], "positions": [[-0.0, 1.822753, 7.0], [0.0, 0.0, 8.576602], [-0.0, 1.822753, 10.153204], [-1.57855, 4.556881, 7.0], [-1.57855, 2.734129, 8.576602], [-1.57855, 4.556881, 10.153204], [3.1571, 1.822753, 7.0], [3.1571, 0.0, 8.576602], [3.1571, 1.822753, 10.153204], [1.57855, 4.556881, 7.0], [1.57855, 2.734129, 8.576602], [1.57855, 4.556881, 10.153204]]}, "relaxed": {"symbols": ["S", "Mo", "S", "S", "Mo", "S", "S", "Mo", "S", "S", "W", "S"], "cell": [[6.349669, 0.0, 0.0], [-3.174834, 5.498974, 0.0], [0.0, 0.0, 17.115936]], "positions": [[0.002438, 1.834399, 7.001207], [-3.170105, 5.496244, 8.557968], [0.002438, 1.834399, 10.114729], [-1.587417, 4.582479, 7.0], [-1.587417, 2.754948, 8.557968], [-1.587417, 4.582479, 10.115936], [3.172396, 1.834399, 7.001207], [-0.00473, 5.496244, 8.557968], [3.172396, 1.834399, 10.114729], [1.587417, 4.579663, 7.001207], [1.587417, 2.749487, 8.557968], [1.587417, 4.579663, 10.114729]]}}, "second": {"name": "HgI2", "formula": "HgI2", "structure_type": "tetrahedra that share corners, as in red HgI₂", "edges_against_the_facing_vacuum_eV": {"r2SCAN": {"valence": -6.409, "conduction": -4.161}, "HSE06": {"valence": -6.797, "conduction": -3.962}, "HSE06_with_spin_orbit_shift": {"valence": -6.471, "conduction": -3.911}}, "edges_in_this_cell's_zone": ["0.04 Å⁻¹ from Γ", "0.04 Å⁻¹ from Γ"], "gap_eV": 2.56, "least_direct_gap_eV": 2.56, "vacuum_rise_from_far_to_facing_side_eV": -0.0, "before_relaxing": {"symbols": ["Hg", "I", "I"], "cell": [[4.357, 0.0, 0.0], [0.0, 4.357, 0.0], [0.0, 0.0, 17.43608]], "positions": [[0.0, 0.0, 8.71804], [2.1785, 0.0, 7.0], [0.0, 2.1785, 10.43608]]}, "relaxed": {"symbols": ["Hg", "I", "I"], "cell": [[4.359202, 0.0, 0.0], [0.0, 4.359202, 0.0], [0.0, 0.0, 17.593845]], "positions": [[0.0, 0.0, 8.796923], [2.179601, 0.0, 7.0], [0.0, 2.179601, 10.593845]]}}, "alignment": "type I, with both carriers lowest in Mo₀.₇₅W₀.₂₅S₂", "barriers_from_first_into_second_eV": {"electron": 0.2, "hole": 0.296}, "stack": {"principal_strains": [[0.015, -0.0045], [0.0046, -0.0144]], "spacing_A": 3.53, "rigid_binding_meV_per_A2": 11.49, "rise_of_second_sheet_by_the_dipole_eV": -0.021, "before_relaxing": {"symbols": ["S", "Mo", "S", "S", "Mo", "S", "S", "Mo", "S", "S", "W", "S", "S", "Mo", "S", "S", "Mo", "S", "S", "Mo", "S", "S", "W", "S", "S", "Mo", "S", "S", "Mo", "S", "S", "Mo", "S", "S", "W", "S", "S", "Mo", "S", "S", "Mo", "S", "S", "Mo", "S", "S", "W", "S", "S", "Mo", "S", "S", "Mo", "S", "S", "Mo", "S", "S", "W", "S", "S", "Mo", "S", "S", "Mo", "S", "S", "Mo", "S", "S", "W", "S", "S", "Mo", "S", "S", "Mo", "S", "S", "Mo", "S", "S", "W", "S", "S", "Mo", "S", "S", "Mo", "S", "S", "Mo", "S", "S", "W", "S", "Hg", "I", "I", "Hg", "I", "I", "Hg", "I", "I", "Hg", "I", "I", "Hg", "I", "I", "Hg", "I", "I", "Hg", "I", "I", "Hg", "I", "I", "Hg", "I", "I", "Hg", "I", "I", "Hg", "I", "I", "Hg", "I", "I", "Hg", "I", "I", "Hg", "I", "I", "Hg", "I", "I"], "cell": [[12.889859, 0.0, 0.0], [1e-06, 21.896183, 0.0], [0.0, 0.0, 24.246781]], "positions": [[4.833698, 15.506994, 7.001207], [9.662595, 16.419419, 8.557968], [4.833698, 15.506994, 10.114729], [8.056163, 15.509796, 7.0], [6.44973, 16.419419, 8.557968], [8.056163, 15.509796, 10.115936], [3.22494, 12.774175, 7.001207], [8.056163, 13.690551, 8.557968], [3.22494, 12.774175, 10.114729], [6.442455, 12.774175, 7.001207], [4.833698, 13.685115, 8.557968], [6.442455, 12.774175, 10.114729], [11.278627, 15.506994, 7.001207], [3.217665, 16.419419, 8.557968], [11.278627, 15.506994, 10.114729], [1.611233, 15.509796, 7.0], [0.004801, 16.419419, 8.557968], [1.611233, 15.509796, 10.115936], [9.66987, 12.774175, 7.001207], [1.611234, 13.690551, 8.557968], [9.66987, 12.774175, 10.114729], [12.887385, 12.774175, 7.001207], [11.278627, 13.685115, 8.557968], [12.887385, 12.774175, 10.114729], [1.611233, 10.032948, 7.001207], [6.44013, 10.945373, 8.557968], [1.611233, 10.032948, 10.114729], [4.833698, 10.03575, 7.0], [3.227265, 10.945373, 8.557968], [4.833698, 10.03575, 10.115936], [0.002475, 7.300129, 7.001207], [4.833698, 8.216505, 8.557968], [0.002475, 7.300129, 10.114729], [3.219991, 7.300129, 7.001207], [1.611233, 8.211069, 8.557968], [3.219991, 7.300129, 10.114729], [8.056162, 10.032948, 7.001207], [12.885059, 10.945373, 8.557968], [8.056162, 10.032948, 10.114729], [11.278627, 10.03575, 7.0], [9.672195, 10.945373, 8.557968], [11.278627, 10.03575, 10.115936], [6.447405, 7.300129, 7.001207], [11.278628, 8.216505, 8.557968], [6.447405, 7.300129, 10.114729], [9.66492, 7.300129, 7.001207], [8.056162, 8.211069, 8.557968], [9.66492, 7.300129, 10.114729], [4.833697, 4.558902, 7.001207], [9.662595, 5.471328, 8.557968], [4.833697, 4.558902, 10.114729], [8.056163, 4.561705, 7.0], [6.44973, 5.471328, 8.557968], [8.056163, 4.561705, 10.115936], [3.22494, 1.826084, 7.001207], [8.056163, 2.74246, 8.557968], [3.22494, 1.826084, 10.114729], [6.442455, 1.826084, 7.001207], [4.833697, 2.737023, 8.557968], [6.442455, 1.826084, 10.114729], [11.278627, 4.558902, 7.001207], [3.217665, 5.471328, 8.557968], [11.278627, 4.558902, 10.114729], [1.611233, 4.561705, 7.0], [0.0048, 5.471328, 8.557968], [1.611233, 4.561705, 10.115936], [9.669869, 1.826084, 7.001207], [1.611233, 2.74246, 8.557968], [9.669869, 1.826084, 10.114729], [12.887385, 1.826084, 7.001207], [11.278627, 2.737023, 8.557968], [12.887385, 1.826084, 10.114729], [1.611233, 20.981039, 7.001207], [6.44013, 21.893464, 8.557968], [1.611233, 20.981039, 10.114729], [4.833698, 20.983841, 7.0], [3.227266, 21.893464, 8.557968], [4.833698, 20.983841, 10.115936], [0.002476, 18.24822, 7.001207], [4.833699, 19.164597, 8.557968], [0.002476, 18.24822, 10.114729], [3.219991, 18.248221, 7.001207], [1.611233, 19.15916, 8.557968], [3.219991, 18.248221, 10.114729], [8.056163, 20.981039, 7.001207], [12.88506, 21.893464, 8.557968], [8.056163, 20.981039, 10.114729], [11.278628, 20.983841, 7.0], [9.672195, 21.893464, 8.557968], [11.278628, 20.983841, 10.115936], [6.447405, 18.24822, 7.001207], [11.278628, 19.164597, 8.557968], [6.447405, 18.24822, 10.114729], [9.66492, 18.248221, 7.001207], [8.056163, 19.15916, 8.557968], [9.66492, 18.248221, 10.114729], [0.310001, 17.686946, 15.449858], [0.31, 15.497328, 17.246781], [2.45831, 17.686946, 13.652936], [4.60662, 17.686946, 15.449858], [4.60662, 15.497328, 17.246781], [6.75493, 17.686946, 13.652936], [8.90324, 17.686946, 15.449858], [8.90324, 15.497328, 17.246781], [11.05155, 17.686946, 13.652936], [0.31, 13.30771, 15.449858], [0.31, 11.118091, 17.246781], [2.45831, 13.30771, 13.652936], [4.60662, 13.30771, 15.449858], [4.60662, 11.118091, 17.246781], [6.75493, 13.30771, 13.652936], [8.90324, 13.30771, 15.449858], [8.90324, 11.118091, 17.246781], [11.051549, 13.30771, 13.652936], [0.31, 8.928473, 15.449858], [0.31, 6.738855, 17.246781], [2.45831, 8.928473, 13.652936], [4.60662, 8.928473, 15.449858], [4.60662, 6.738855, 17.246781], [6.75493, 8.928473, 13.652936], [8.903239, 8.928473, 15.449858], [8.903239, 6.738855, 17.246781], [11.051549, 8.928473, 13.652936], [0.31, 4.549237, 15.449858], [0.31, 2.359618, 17.246781], [2.45831, 4.549237, 13.652936], [4.60662, 4.549237, 15.449858], [4.60662, 2.359618, 17.246781], [6.75493, 4.549237, 13.652936], [8.903239, 4.549237, 15.449858], [8.903239, 2.359618, 17.246781], [11.051549, 4.549237, 13.652936], [0.31, 0.17, 15.449858], [0.310001, 19.876564, 17.246781], [2.45831, 0.17, 13.652936], [4.60662, 0.17, 15.449858], [4.60662, 19.876564, 17.246781], [6.754929, 0.17, 13.652936], [8.903239, 0.17, 15.449858], [8.90324, 19.876564, 17.246781], [11.051549, 0.17, 13.652936]]}, "relaxed": {"symbols": ["S", "Mo", "S", "S", "Mo", "S", "S", "Mo", "S", "S", "W", "S", "S", "Mo", "S", "S", "Mo", "S", "S", "Mo", "S", "S", "W", "S", "S", "Mo", "S", "S", "Mo", "S", "S", "Mo", "S", "S", "W", "S", "S", "Mo", "S", "S", "Mo", "S", "S", "Mo", "S", "S", "W", "S", "S", "Mo", "S", "S", "Mo", "S", "S", "Mo", "S", "S", "W", "S", "S", "Mo", "S", "S", "Mo", "S", "S", "Mo", "S", "S", "W", "S", "S", "Mo", "S", "S", "Mo", "S", "S", "Mo", "S", "S", "W", "S", "S", "Mo", "S", "S", "Mo", "S", "S", "Mo", "S", "S", "W", "S", "Hg", "I", "I", "Hg", "I", "I", "Hg", "I", "I", "Hg", "I", "I", "Hg", "I", "I", "Hg", "I", "I", "Hg", "I", "I", "Hg", "I", "I", "Hg", "I", "I", "Hg", "I", "I", "Hg", "I", "I", "Hg", "I", "I", "Hg", "I", "I", "Hg", "I", "I", "Hg", "I", "I"], "cell": [[12.889859, 0.0, 0.0], [1e-06, 21.896183, 0.0], [0.0, 0.0, 24.248642]], "positions": [[4.834903, 15.510249, 7.004195], [9.661862, 16.414641, 8.557053], [4.834693, 15.509015, 10.113649], [8.055487, 15.511687, 7.002944], [6.450305, 16.415358, 8.556293], [8.05532, 15.511655, 10.114391], [3.225038, 12.776356, 7.003674], [8.055428, 13.68806, 8.554794], [3.229433, 12.773591, 10.09958], [6.441213, 12.776647, 7.002653], [4.834001, 13.682558, 8.552959], [6.439467, 12.773364, 10.095236], [11.279619, 15.508617, 7.004854], [3.217296, 16.41451, 8.556752], [11.279801, 15.508942, 10.110162], [1.610156, 15.511216, 7.003257], [0.005564, 16.41548, 8.557264], [1.609688, 15.511551, 10.113228], [9.670499, 12.777377, 7.005033], [1.611387, 13.687708, 8.556971], [9.667026, 12.774721, 10.106532], [12.885889, 12.778848, 7.005827], [11.278714, 13.681864, 8.558705], [12.887732, 12.775896, 10.110126], [1.610294, 10.034078, 7.002655], [6.4392, 10.939595, 8.553913], [1.606701, 10.038311, 10.104769], [4.834483, 10.035981, 7.002185], [3.228035, 10.939745, 8.553992], [4.834169, 10.037769, 10.113458], [0.003871, 7.305577, 7.005799], [4.834118, 8.21276, 8.557766], [0.003898, 7.301887, 10.112475], [3.219575, 7.302524, 7.006247], [1.611095, 8.207479, 8.558372], [3.220452, 7.299634, 10.108805], [8.0551, 10.033964, 7.003293], [12.884494, 10.943394, 8.552432], [8.05711, 10.036749, 10.108927], [11.279252, 10.036328, 7.000832], [9.672279, 10.941654, 8.55333], [11.281228, 10.042608, 10.102468], [6.448908, 7.302882, 7.006242], [11.278816, 8.213546, 8.558264], [6.448071, 7.299259, 10.107936], [9.664197, 7.303903, 7.005945], [8.055662, 8.207215, 8.558297], [9.663454, 7.300823, 10.111006], [4.834801, 4.561136, 7.003947], [9.662264, 5.468223, 8.552186], [4.833503, 4.560873, 10.110217], [8.054902, 4.563031, 7.001386], [6.450614, 5.467034, 8.556475], [8.059426, 4.563665, 10.106831], [3.225541, 1.827619, 7.005588], [8.056118, 2.73898, 8.555799], [3.226403, 1.82937, 10.108364], [6.440837, 1.828444, 7.005719], [4.833898, 2.733768, 8.556267], [6.441341, 1.830666, 10.107723], [11.279366, 4.560061, 7.000003], [3.216864, 5.466945, 8.555203], [11.282183, 4.562128, 10.091367], [1.610989, 4.562556, 7.0], [0.005498, 5.469882, 8.549921], [1.604501, 4.563752, 10.099751], [9.669959, 1.827647, 7.00557], [1.610509, 2.738067, 8.555375], [9.669424, 1.828412, 10.110773], [12.88601, 1.82859, 7.005399], [11.278756, 2.731238, 8.555203], [12.886621, 1.828435, 10.112081], [1.610351, 20.983496, 7.003353], [6.439602, 21.890535, 8.558582], [1.606851, 20.980226, 10.105233], [4.834556, 20.98789, 7.002935], [3.227324, 21.889537, 8.557831], [4.834079, 20.985247, 10.11403], [0.003905, 18.250227, 7.005309], [4.83381, 19.163536, 8.550606], [0.005164, 18.249979, 10.10985], [3.219215, 18.249538, 7.003134], [1.611021, 19.154582, 8.554504], [3.223533, 18.251978, 10.099376], [8.054801, 20.98457, 7.004086], [12.884155, 21.890036, 8.555068], [8.057263, 20.981835, 10.109271], [11.279378, 20.984932, 7.001576], [9.673009, 21.88934, 8.556337], [11.281337, 20.981077, 10.102961], [6.449108, 18.250193, 7.002187], [11.278953, 19.159232, 8.555157], [6.445361, 18.253904, 10.095255], [9.664534, 18.24943, 7.00461], [8.055861, 19.156133, 8.553031], [9.660685, 18.250355, 10.106044], [0.310632, 17.685031, 15.46472], [0.309178, 15.497296, 17.248642], [2.453604, 17.685701, 13.637078], [4.606813, 17.68422, 15.465734], [4.606088, 15.497118, 17.247166], [6.757712, 17.683949, 13.641845], [8.903427, 17.686349, 15.465938], [8.904329, 15.49738, 17.248173], [11.05362, 17.687468, 13.631961], [0.310754, 13.30858, 15.464998], [0.309532, 11.11749, 17.246685], [2.453085, 13.309841, 13.637974], [4.60666, 13.305288, 15.465573], [4.606307, 11.118002, 17.245782], [6.757939, 13.311284, 13.642653], [8.903377, 13.308883, 15.466139], [8.903669, 11.117868, 17.246491], [11.053891, 13.307223, 13.632184], [0.311302, 8.928568, 15.465406], [0.31019, 6.738887, 17.247087], [2.459798, 8.928334, 13.634332], [4.606974, 8.923872, 15.463536], [4.606835, 6.73938, 17.247669], [6.75414, 8.930932, 13.632617], [8.902701, 8.928382, 15.465346], [8.902495, 6.739313, 17.247506], [11.050904, 8.924425, 13.637206], [0.31158, 4.549025, 15.46707], [0.310209, 2.359275, 17.246846], [2.464434, 4.549557, 13.637244], [4.607469, 4.546161, 15.463901], [4.606877, 2.359031, 17.247748], [6.75148, 4.549551, 13.631755], [8.902192, 4.549462, 15.46645], [8.902449, 2.359297, 17.247413], [11.048848, 4.548708, 13.646068], [0.311359, 0.169233, 15.465219], [0.30959, 19.877094, 17.246595], [2.4608, 0.17111, 13.635125], [4.60725, 0.168832, 15.463684], [4.606342, 19.87632, 17.246162], [6.753492, 0.168473, 13.633192], [8.902212, 0.170552, 15.465489], [8.903564, 19.876952, 17.246563], [11.05057, 0.17403, 13.637613]]}}, "notes_on_the_results": {"warnings": ["One barrier is too near zero for this method to settle the type of alignment."]}, "run_times": ["r²SCAN+rVV10 relaxation of a free sheet in VASP, on 5×5 k-points (12 atoms): 1,232 s on 16 vCPUs (AMD EPYC).", "r²SCAN and HSE06 bands of a free sheet in VASP, on 6×6 k-points (12 atoms): 206 s on 60 vCPUs (Intel Xeon).", "r²SCAN bands of a free sheet with spin–orbit coupling in VASP, on 6×6 k-points (12 atoms): 203 s on 60 vCPUs (Intel Xeon).", "r²SCAN+rVV10 relaxation of a free sheet in VASP, on 7×7 k-points (3 atoms): 397 s on 16 vCPUs (AMD EPYC).", "r²SCAN and HSE06 bands of a free sheet in VASP, on 12×12 k-points (3 atoms): 164 s on 16 vCPUs (AMD EPYC).", "r²SCAN bands of a free sheet with spin–orbit coupling in VASP, on 36×36 k-points (3 atoms): 1,358 s on 16 vCPUs (Intel Xeon).", "r²SCAN+rVV10 search for the stack's spacing in VASP, on 2×1 k-points (141 atoms): 2,365 s on 60 vCPUs (AMD EPYC).", "r²SCAN+rVV10 relaxation of the stack in VASP, on 2×1 k-points (141 atoms): 3,807 s on 60 vCPUs (AMD EPYC).", "r²SCAN+rVV10 energy and dipole of the stack in VASP, on 2×1 k-points (141 atoms): 2,290 s on 60 vCPUs (AMD EPYC).", "r²SCAN+rVV10 energy and dipole of the stack's lower sheet in VASP, on 2×1 k-points (96 atoms): 2,431 s on 60 vCPUs (AMD EPYC).", "r²SCAN+rVV10 energy and dipole of the stack's upper sheet in VASP, on 2×1 k-points (45 atoms): 631 s on 60 vCPUs (AMD EPYC)."]}